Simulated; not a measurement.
{"formula": "Y8RuZn2", "space_group": "C2/m", "property": "plasma frequency and Fermi velocity", "method": {"name": "r²SCAN", "program": "The DFT code and BoltzTraP2 26.3.1", "known_error": "In our tests on 28 metals, its plasma frequencies missed the measured ones by 13% in the median and were mostly too high, most of all in the magnets Fe and FeSn, at 1.7 and 2.6 times the measured."}, "notes": ["BoltzTraP2 interpolated the bands from 1527 irreducible k-points. The sums over the Fermi surface are at 300 K, without spin–orbit coupling. The plasma frequency is Drude's, unscreened. All electrons are taken to have one mean free path λ, which isn't calculated. Correlations that make electrons heavier are left out.", "These are the figures of the magnetic order that is given, and can change much with that order."], "caution": "The crystal's structure or ground state is in some doubt; see the notes after the results.", "structure": {"cell": {"a": 17.595, "b": 5.182, "c": 6.756, "beta": 108.31}, "sites": [["Y", "4i", 0.0889, 0, 0.4334], ["Y", "4i", 0.1613, 0, 0.9688], ["Y", "4i", 0.3024, 0, 0.685], ["Y", "4i", 0.4725, 0, 0.2072], ["Ru", "2a", 0, 0, 0], ["Zn", "4i", 0.3168, 0, 0.2796]], "relaxed_in": "r²SCAN", "starting_structure": "a calculated one from the Alexandria database"}, "values": {"plasma_frequency_eV": 1.85, "rms_fermi_velocity_1e5_m_per_s": 2.58, "resistivity_times_mean_free_path_1e-16_ohm_m2": 39.3, "lowest_plasma_frequency_eV": 1.74, "highest_plasma_frequency_eV": 2.03, "resistivity_times_mean_free_path_along_best_axis_1e-16_ohm_m2": 34.3, "resistivity_times_mean_free_path_along_worst_axis_1e-16_ohm_m2": 45.3, "spin_polarisation_of_current_percent": 18}, "ground_state": {"method": "r²SCAN", "program": "dft", "energy_above_hull_meV_per_atom": 38, "magnetic_order": "ferromagnetic", "kind_of_order_is_decided_in_this_method": false}, "notes_on_the_results": {"notes": ["The plasma frequency is 2.03 eV at 10° from [10−1], 1.77 along b and 1.74 at 28° from the normal to the ab plane, with a root mean square of 1.85.", "The resistivity times λ is 34.3 × 10⁻¹⁶ Ω m² at 5° from [10−1], 39.8 along b and 45.3 at 23° from the normal to the ab plane, with a harmonic mean of 39.3.", "The mean plasma frequency is 1.42 eV for the majority spin and 1.19 eV for the minority spin, which add in squares. In these sums the two spins have 0.26 and 0.27 states per eV and atom, with root-mean-square velocities of 2.83 and 2.32 × 10⁵ m/s. With one relaxation time, the current's spin polarisation is 18%, in favour of the majority spin.", "The remaining notes are on the crystal's structure and ground state.", "The magnetic order is undecided, since a rougher run with opposed spins, which are slight within the atomic spheres, ended near or below parallel spins and wasn't followed up. DFT often gives a metal weak moments that the real one lacks, so this one's may not be real."]}, "run_times": {"this_property": ["r²SCAN single point with band energies, 8 runs (11 atoms, 320 k-points, spin-polarised): from 44 s (bands at 69 k-points) to 2.4 min (bands at 763 k-points) on 16 vCPUs (AMD EPYC), summing to 11 min.", "BoltzTraP2, band interpolation and Boltzmann transport, 4 runs (11 atoms): from 3 s (12 bands, 69 irreducible k-points) to 14 s (13 bands, 1,527 irreducible k-points) on 4 vCPUs (AMD EPYC), summing to 25 s.", "Together these used 2.9 vCPU-hours."]}}